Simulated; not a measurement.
{"formula": "NbVSe4", "space_group": "P-6m2", "property": "phonon-limited electrical resistivity", "method": {"name": "An attempt at harmonic phonons and their coupling to each spin's electrons by linear response in PBEsol, without spin–orbit coupling, and then at the Boltzmann equation with the spins held as they came out, whose result our own script scales to the converged plasma energies", "program": "dft"}, "notes": ["Nb and V are ordered here on sites with like surroundings, over which a real sample may mix them at random. The resistivity is the ordered model's. Scattering by disorder is left out, and can far outweigh the phonons', so the disordered alloy's may be many times higher.", "Magnons and disorder of the spins are left out. They add to the resistivity and mix the two spins' currents, the more so the nearer the ordering temperature is, which isn't calculated here.", "The second relaxation and the linear response have no dispersion forces.", "These numbers are for spins that are held in order, which can itself make directions differ. If the real crystal orders only below 300 K, or not at all, then at 300 K its current isn't polarised, and any disordered moments may scatter more than the phonons do.", "It's in PBEsol since we don't run r²SCAN's linear response on magnets.", "The remaining notes are on the crystal's structure and ground state.", "Without a U, r²SCAN+rVV10 can turn an insulating sulfide or selenide with moments into a metal, as r²SCAN did GaV₄S₈ in our tests, though most such metals had no gap in HSE06 either.", "r²SCAN+rVV10 can give a metal moments that are too large, or that the real one lacks, and can choose the wrong order."], "caution": "Some of these results are doubtful; see the notes after them.", "values": {"resistivity_300K_microohm_cm": null}, "structure": {"cell": {"a": 3.41, "c": 12.889}, "sites": [["Nb", "1a", 0, 0, 0], ["V", "1d", "1/3", "2/3", 0.5], ["Se", "2g", 0, 0, 0.3788], ["Se", "2h", "1/3", "2/3", 0.131]], "relaxed_in": "r²SCAN+rVV10", "starting_structure": "a calculated one from the Open Quantum Materials Database"}, "ground_state": {"method": "r²SCAN+rVV10", "program": "dft", "energy_above_hull_meV_per_atom": 26, "magnetic_order": "ferromagnetic", "kind_of_order_is_decided_in_this_method": false}, "notes_on_the_results": {"notes": ["No value is given. Its electrons' mean free path would be only a few atomic spacings, where the Boltzmann equation fails.", "The run's numbers follow all the same. They may be far off.", "The DFT code relaxed the crystal again in PBEsol, starting from the ground state's magnetic order, where its volume is 5.1% smaller. The moments within its atoms' spheres are 50% below the ground state's, and its net moment is 0.93 μB per formula unit, against the ground state's 1.88. Linear response gave its harmonic phonons and their coupling to each spin's electrons, on a mesh that stands for a supercell 13 Å wide.", "With the spins held as they came out, the Boltzmann equation gives a perfect crystal 298 μΩ cm from phonons at 300 K, as the inverse of its mean conductivity. It is 240 in the plane of a and b, and 575 along c. The mean free path, weighted by the current, comes out at 4.20 nm, far over the 0.178 that λ_tr and the carriers' speeds give, so it isn't among the values. A few carriers with next to nowhere to scatter to probably swamp its mean, and may make the resistivity too low. The main carriers' path is so short that a real crystal's resistivity would begin to saturate.", "Carriers, in PBEsol: those of the majority spin have a plasma energy of 1.53 eV and 0.24 states per eV per atom, with λ = 10.37 and λ_tr = 11.68. Those of the minority have a plasma energy of 1.60 eV and 0.33 states per eV per atom, with λ = 7.69 and λ_tr = 4.79. λ_tr counts each collision by how much it turns the current.", "By Ziman's formula, each spin's conductivity goes as its plasma energy squared over λ_tr. If only phonons scatter, and no collision flips a spin, the current's spin polarisation is then −44% in the mean over directions, and runs from −98% to +15% with the direction.", "By Drude's formula, the resistivity is scaled from the plasma energies on the Fermi surface's mesh to the converged ones. On half as many points along each axis of that mesh, it differs by up to 5%. For any spin that carries much of the current, the full mesh's density of states is within 3% of the converged one. There were 2 runs, in which the phonons' mesh, the k-points and the Fermi surface's mesh stood for supercells of the following widths. At 13, 38 and 101 Å, the Fermi surface wasn't well resolved. The run at 13, 38 and 151 Å gave this result. The phonons' own mesh wasn't refined. At q = (0, 0, 0.5) and q = (0.5, 0, 0.5) in the reciprocal axes of the cell that is given, where a distortion would double the primitive cell, the phonons are merely interpolated, so an instability there could be missed.", "The remaining notes are on the crystal's structure and ground state.", "The magnetic order is undecided, since the lowest states are too close to rank with confidence."], "on_the_method": {"known_error": "It leaves out magnons and disorder of the spins, and in our tests it gave 0.24 to 0.79 times the measured resistivities of seven magnets that are ordered at 300 K, and Fe's current a polarisation of 21%, against 77% measured in a film (arXiv:2412.20531). Those runs had passed the checks that this one failed."}}, "run_times": {"this_property": ["PBEsol single point (6 atoms, 98 k-points, spin-polarised): 10 s on 4 vCPUs (Intel Xeon).", "PBEsol relaxation (6 atoms, 363 k-points, spin-polarised, 8 steps): 50 s on 4 vCPUs (Intel Xeon).", "PBEsol relaxation (6 atoms, 900 k-points, spin-polarised, 6 steps): 20 s on 16 vCPUs (Intel Xeon).", "PBEsol DFPT electron–phonon coupling with its ground state and Boltzmann resistivity, 2 runs (6 atoms, 432 k-points, 16-point q-mesh, spin-polarised): 9.5 min (8,192-point fine k- and q-mesh) and 12 min (27,648-point fine k- and q-mesh) on 60 vCPUs (Intel Xeon).", "Together these used 21 vCPU-hours."]}}